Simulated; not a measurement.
{"fragment": "SiHCl2", "formula": "SiHCl2", "covered_by": "CH2CHCH2*, 4 in the cell, or 2.5 a nm²", "face": "IrSi(011)", "about": "Part of a network of reactions for the thermal atomic layer deposition of IrSi on itself. The slab was cut from the crystal at rev-vdW-DF2's lattice (a = 5.556, b = 3.295, c = 6.265 Å), and is 7.4 Å thick, with its lowest 50% of atoms held and Si outermost. In rev-vdW-DF2 it had the lowest surface energy, by only 1 to 3%, of 38 endings of 9 low-index faces that aren't polar, each in its smallest cell, at chemical potentials midway between those of the film's equilibria with its two neighbouring solids. In rev-vdW-DF2's tests of this slab with Cl, CO and an adatom, a finer k-mesh than the energies' moved an energy of adsorption by up to 0.03 eV (1.6%), and more held layers by 0.07 eV (4.1%), where the percentages are of those energies' mean size.", "method": "Plane-wave PAW DFT in our DFT code. rev-vdW-DF2 made the structures and vibrations, from starts that learned potentials proposed, and r²SCAN+rVV10, optB88-vdW and RPBE are single points on those structures. optB88-vdW is close kin to rev-vdW-DF2, so their agreement shows little. RPBE has no dispersion, so it binds large fragments too weakly, to the slab and to each other. A star marks what is adsorbed. Energies are electronic, with no zero-point energy unless they say so. PET-MAD ran with D3 dispersion. The slab is Ir48Si48, with its lowest 48 atoms held, in a cell of 1.57 nm² by 22.5 Å, with a dipole correction. Its k-mesh is 2×2 shifted for structures and 2×2 shifted for energies, which are extrapolated from a Gaussian smearing of 0.2 eV. Each energy had a search for lower electronic states. rev-vdW-DF2's also tested for a magnet, and the other methods have spin only where it found one. In a bond or a structure the slab's atoms are marked (s) and the layer's (l), and z is from the slab's highest atom under the layer alone. Atoms count as bonded within 1.22 times the sum of their covalent radii plus 0.1 Å, and hollows of different stacking aren't told apart. Wavenumbers are with the slab held still, so by the reduced mass the stretch of a bond to one of its atoms is too low, by up to about half where that atom is much the lighter. The layer is held still too, so the stretch of a heavy atom's bond to one of its light atoms can be several times too low. The layer's copies are spectators, and whatever the equation names is added to them. Every structure has that same count, which stay whole on the slab but are arranged anew, and its energy is taken against the layer alone, as its own search arranged it, which needn't be the lowest way. What is added can squeeze the spectators into the rest of a small cell, which can cost more than on a wide face at this coverage. Only a metal atom that is added, bare or in a complex, may bond to spectators, and not if one of its ligands is their like. Any other bond to one counts as another species, and so as another step. Whether such a layer would form, or last at a process's temperature, isn't tested here.", "the_layer_alone_in_rev-vdW-DF2": {"copies_by_their_bonds": {"C to 1 Ir; C to 1 Si (×2)": 4}}, "known_errors": ["Against 9 binding energies of H, O and small molecules on Ru, Rh and Ir, derived from measurements, the mean absolute error was 0.33 eV (29% of the mean size) in rev-vdW-DF2, 0.49 (43%) in r²SCAN+rVV10, 0.33 (29%) in optB88-vdW and 0.29 (25%) in RPBE. In rev-vdW-DF2, all of them were too strong. RPBE's error is mostly that of NH₃ and two alkanes, which it binds too weakly or not at all. In rev-vdW-DF2, 7 differences between them of over 0.2 eV (0.61 on average) were 25% off, and 100% had the right sign. So rev-vdW-DF2 missed our pass mark (0.2 eV and 25%, with differences under 50% off and 85% right in sign). Trends between faces are barely tested. No measured case had a halogen, a precursor or a large ligand, or was on Mo or a compound.", "That check is of clean faces. Among spectators only two values were checked, water's binding among O on Ru and CO's barrier to burning among O on Rh (with 0.44 of a layer, against the measured 0.5), and the mean absolute error was 0.18 eV (20% of the mean size) in rev-vdW-DF2, 0.33 (37%) in r²SCAN+rVV10, 0.18 (21%) in optB88-vdW and 0.27 (30%) in RPBE. These are too few for a pass.", "A lower arrangement may exist. A fragment that is no step's reactant has seldom had such a start.", "Of 161 random states and tops on covered faces, a search twice as long from another seed found one lower by over 0.1 eV for 29 (18%), by 1.12 eV at most, and only a higher one for 25. It found one for 1 of the 2 that had none.", "In 14 random cases with no spin in the narrower cells, VASP's r²SCAN+rVV10 gave the saddles' heights over their two ends within 0.008 eV of this program's on average (1.0% of their mean size), and 0.04 eV at worst."], "search": "The learned potential PET-MAD relaxed 64 starts, and then 32 changes to the lowest. Some were set aside, as it broke up (8 starts); it bonded to a spectator (8 starts); a spectator broke up (1 start). Another learned potential relaxed the lowest again. DFT relaxed 3 of the proposed structures.", "reaction": "2 HCl(g) + SiH4(g) → SiHCl2* + 2.5 H2(g)", "its_energy_eV": {"covered": {"rev-vdW-DF2": -2.84, "r²SCAN+rVV10": -3.09, "optB88-vdW": -2.83, "RPBE": -1.34, "range": "1.75 eV, 69% of their mean size (0.26 eV without RPBE)", "signs": "agree"}, "clean": {"rev-vdW-DF2": -3.3, "r²SCAN+rVV10": -3.62, "optB88-vdW": -3.23, "RPBE": -2.3}}, "rise_from_the_clean_face_eV": {"rev-vdW-DF2": 0.47, "r²SCAN+rVV10": 0.54, "optB88-vdW": 0.39, "RPBE": 0.95, "range": "0.56 eV, 95% of their mean size (0.15 eV without RPBE)", "signs": "agree"}, "in_rev-vdW-DF2": {"bonded": "Si to 2 Ir; H to 1 Ir", "bonded_on_the_clean_face": "Si to 2 Ir; H to 1 Ir; Cl to 1 Si", "bonds_to_the_slab_Å": {"Si2–Ir(s)": [2.29, 2.46], "H3–Ir(s)": [1.7]}, "own_bonds_Å": {"Cl1–Si2": 2.11, "Si2–H3": 1.77, "Si2–Cl4": 2.1}, "bader_charge_e": 0.33, "bader_charges_e": {"Cl1": -0.72, "Si2": 2.1, "H3": -0.32, "Cl4": -0.73}, "work_function_eV": {"the_layer_alone": 4.3, "with_it": 4.52}, "wavenumbers_cm-1": "75 121 143 145 149 245 307 454 472 519 859 1742", "to_the_nearest_spectators_Å": ["Cl1–H(l) 2.44", "Cl4–H(l) 2.51", "Cl1–H(l) 2.58"], "structure_Å": "Cl1 0.00 0.00 2.82; Si2 0.93 1.03 1.23; H3 2.08 -0.31 1.17; Cl4 1.68 2.60 2.41; Ir(s) 0.09 1.71 -0.80; Ir(s) 2.24 -0.11 -0.51; H(l) 0.17 -2.14 1.66; H(l) 3.89 1.43 2.58; H(l) -2.55 0.26 2.57"}, "doubts": ["Some of these results are doubtful; see the notes after them."], "notes_on_the_results": {"doubts": ["In rev-vdW-DF2 4 of 5 starts of SiHCl2* on the clean face didn't stay as they were. The lowest of those became SiHCl* + Cl*, 0.48 eV below the given state, which may be short-lived."]}, "run_times": ["a search for a fragment's layers with the learned potential PET-MAD (208 atoms): 10,047 s on 16 vCPUs (AMD EPYC).", "anneals by molecular dynamics, and relaxations with a learned potential, and not DFT (128 atoms): 137 s on one shared H100.", "relaxations with a learned potential, and not DFT, 2 runs (128 to 132 atoms): 2 s each on one shared H100.", "rev-vdW-DF2 relaxation of a slab in our DFT code, 8 runs (128 to 132 atoms): 99 to 235 s each on 16 vCPUs (AMD EPYC, Intel Xeon).", "rev-vdW-DF2 single point on a slab in our DFT code, with a search for lower electronic states, 4 runs (128 to 132 atoms): 30 to 431 s each on 16 vCPUs (AMD EPYC, Intel Xeon).", "a search for a fragment's poses with the learned potential PET-MAD (100 atoms): 554 s on 16 vCPUs (AMD EPYC).", "a search for a fragment's poses among spectators with the learned potential PET-MAD (132 atoms): 706 s on 16 vCPUs (Intel Xeon).", "r²SCAN+rVV10 single point on a slab in our DFT code, with a search for lower electronic states, 2 runs (128 to 132 atoms): 137 to 213 s each on 16 vCPUs (AMD EPYC, Intel Xeon).", "optB88-vdW single point on a slab in our DFT code, with a search for lower electronic states, 2 runs (128 to 132 atoms): 42 to 45 s each on 16 vCPUs (AMD EPYC).", "RPBE single point on a slab in our DFT code, with a search for lower electronic states, 2 runs (128 to 132 atoms): 27 to 39 s each on 16 vCPUs (AMD EPYC, Intel Xeon).", "rev-vdW-DF2 force constants of an adsorbate by finite differences in our DFT code (132 atoms): 746 s on 16 vCPUs (Intel Xeon)."]}